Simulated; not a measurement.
{"formula": "Sc3FeAl3Si2", "space_group": "P-62m", "property": "relaxed structure and formation energy", "method": {"name": "r²SCAN", "program": "dft", "known_error": "On magnetic metals in our tests, it missed measured formation enthalpies by 0.08 eV per atom and volumes by 2% on average. Its competing phases and elements may have used any of our builds. Put on one zero, their energies agreed within 0.13 meV per atom in nine of ten, but about one magnetic run in fifty ended in another state."}, "notes": ["A learned potential took the relaxation's first steps, and DFT finished it. No distortion of lower symmetry was looked for, except any that an order of spins or orbitals brings, so the crystal may be unstable against one.", "The hull is built from a list of measured and predicted phases of these elements, in the same method. Most of those were relaxed by a learned potential and then loosely by DFT, which in a few left the potential's cell as it was.", "In our tests the cohesive energies of 22 transition metals missed by 0.4 eV per atom on average, and a compound carries its elements' errors in proportion.", "The formation energy is relative to hcp Sc (ferromagnetic in r²SCAN, unlike the real metal; the moments lower that metal by about 40 meV per Sc atom), ferromagnetic bcc Fe, fcc Al and diamond Si.", "Our list of phases has no other structure of this formula, so none was compared.", "r²SCAN puts the magnetic metals Cr, Fe and Co too low in energy beside many of their compounds, so one that has been made can seem unstable, most of all where that element is among its competing phases. In our tests, the formation energies of CoSb, Co₂P, Zr₂Co, HfCo₂, FeGe, FeSi and Cr₃Si lay about 0.1 to 0.2 eV per atom above measured ones, but those of Pt's alloys with Cr or Fe (CrPt₃, FePt, FePt₃ and Fe₃Pt) lay about as far below.", "r²SCAN can give a metal moments that are too large, or that the real one lacks, and can choose the wrong order."], "caution": "Some of these results are doubtful; see the notes after them.", "structure": {"cell": {"a": 6.581, "c": 3.992}, "sites": [["Sc", "3f", 0.4143, 0, 0], ["Fe", "1a", 0, 0, 0], ["Al", "3g", 0.7647, 0, 0.5], ["Si", "2d", "1/3", "2/3", 0.5]], "relaxed_in": "r²SCAN", "before_relaxation": {"source": "a calculated one from the Open Quantum Materials Database", "space_group": "P-62m", "cell": {"a": 6.58, "c": 3.991}, "sites": [["Sc", "3f", 0.4122, 0, 0], ["Fe", "1a", 0, 0, 0], ["Al", "3g", 0.7657, 0, 0.5], ["Si", "2d", "1/3", "2/3", 0.5]]}}, "values": {"formation_energy_eV_per_atom": -0.652, "energy_above_hull_meV_per_atom": 0, "cohesive_energy_eV_per_atom": 4.75, "band_gap_eV": 0.0, "states_at_fermi_level_per_eV_per_atom": 0.24, "unenhanced_sommerfeld_coefficient_mJ_per_K2_per_mol_of_atoms": 0.56, "density_g_per_cm3": 3.64, "volume_Å3_per_atom": 16.64, "magnetic_order": "antiferromagnetic", "kind_of_order_is_decided_in_this_method": true, "net_moment_μB_per_formula_unit": 0.0, "dimensions_of_bonding": 3, "is_polar": false, "nearest_neighbours_Å": {"Fe–Al": 2.53, "Al–Si": 2.58, "Sc–Fe": 2.73}, "neighbours": {"Sc": "1 Fe at 2.73 Å, 4 Si at 2.81 Å, 6 Al (2 at 3.05 and 4 at 3.10 Å) and 4 Sc at 3.43 Å", "Fe": "6 Al at 2.53 Å and 3 Sc at 2.73 Å", "Al": "2 Fe at 2.53 Å, 2 Si at 2.58 Å, 2 Al at 2.68 Å and 6 Sc (2 at 3.05 and 4 at 3.10 Å)", "Si": "3 Al at 2.58 Å and 6 Sc at 2.81 Å"}, "shortest_distances_of_other_pairs_Å": {"Si–Si": 3.8, "Fe–Fe": 3.99}, "lowest_mixture_of_other_formulas": [{"formula": "Sc4Fe2AlSi4", "space_group": "C2/m", "share_of_atoms": 0.306, "formation_energy_eV_per_atom": -0.707, "structure_is_from": "our own calculations"}, {"formula": "ScAl2", "space_group": "Fd-3m", "share_of_atoms": 0.292, "formation_energy_eV_per_atom": -0.53, "structure_is_from": "the Materials Project"}, {"formula": "ScSi", "space_group": "Cmcm", "share_of_atoms": 0.222, "formation_energy_eV_per_atom": -0.87, "structure_is_from": "the Materials Project"}, {"formula": "ScFe4Al8", "space_group": "I4/mmm", "share_of_atoms": 0.181, "formation_energy_eV_per_atom": -0.369, "structure_is_from": "the Materials Project"}], "energy_above_that_mixture_meV_per_atom": -22}, "notes_on_the_results": {"notes": ["The states at the Fermi level are averaged over about 0.1 eV. Its bands overlap so little that this average may be what gives it most of them, so they and the Sommerfeld coefficient are only rough.", "The relaxed crystal is itself among the listed phases, one from OQMD.", "It has no gap, as the valence and conduction bands overlap, by at least 0.06 eV."]}, "run_times": {"relaxation_and_ground_state": ["The learned potential PET-OMat, first guess at the structure, which DFT may not use (9 atoms): 14 s on 4 vCPUs (AMD EPYC).", "r²SCAN single point, 6 runs (9 atoms): from 10 s (360 k-points, light settings) to 21 s (360 k-points, spin-polarised, light settings) on 4 vCPUs (AMD EPYC), summing to 1.7 min.", "r²SCAN single point, 4 runs (18 atoms, spin-polarised): from 9 s to 22 s (both of those: 180 k-points, light settings) on 16 vCPUs (AMD EPYC), summing to 64 s.", "r²SCAN relaxation, 7 runs (spin-polarised): from 14 s (9 atoms, 360 k-points, 5 steps) to 25 s (9 atoms, 324 k-points, 8 steps) on 16 vCPUs (AMD EPYC), summing to 2.2 min.", "r²SCAN single point with band energies, 3 runs (18 atoms, 448 k-points, spin-polarised): from 22 s (bands at 13 k-points) to 44 s (bands at 230 k-points) on 16 vCPUs (AMD EPYC), summing to 1.7 min.", "Together these used 86 vCPU-minutes."]}}